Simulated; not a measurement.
{"formula": "Ca2Rh4GeAs3", "space_group": "P-4m2", "property": "electric field gradients and quadrupole couplings", "method": {"name": "r²SCAN", "program": "dft", "known_error": "In our tests on 74 crystals, 83 quadrupole couplings of various elements lay typically 10% from the measured ones, and within 25% four times in five, though small ones can be far off."}, "notes": ["The gradients are for atoms at rest. Vzz is the tensor's principal value of largest size. A coupling is the size of eQVzz/h, for the isotope's tabulated quadrupole moment Q (Stone, IAEA, INDC(NDS)-0833, 2021). A site's number counts its element's sites in the structure's order."], "caution": "Some of these results are doubtful; see the notes after them.", "structure": {"cell": {"a": 4.171, "c": 10.195}, "sites": [["Ca", "2g", 0, 0.5, 0.2539], ["Rh", "1a", 0, 0, 0], ["Rh", "1b", 0.5, 0.5, 0], ["Rh", "2g", 0, 0.5, 0.6272], ["Ge", "1c", 0.5, 0.5, 0.5], ["As", "1d", 0, 0, 0.5], ["As", "2g", 0, 0.5, 0.8649]], "relaxed_in": "r²SCAN", "starting_structure": "a calculated one from the Alexandria database"}, "values": {"sites": {"Ca": {"Vzz_1e21_V_per_m2": 0.69, "asymmetry": 0.84, "isotope": "43Ca", "quadrupole_coupling_size_MHz": 0.684, "highest_NQR_line_MHz": 0.135}, "Rh1": {"Vzz_1e21_V_per_m2": -1.89, "asymmetry": 0.0}, "Rh2": {"Vzz_1e21_V_per_m2": -0.87, "asymmetry": 0.0}, "Rh3": {"Vzz_1e21_V_per_m2": 5.34, "asymmetry": 0.55}, "Ge": {"Vzz_1e21_V_per_m2": -10.3, "asymmetry": 0.0, "isotope": "73Ge", "quadrupole_coupling_size_MHz": 48.7, "highest_NQR_line_MHz": 8.11}, "As1": {"Vzz_1e21_V_per_m2": -8.43, "asymmetry": 0.0, "Vzz_axis": "along c", "isotope": "75As", "quadrupole_coupling_size_MHz": 63.4, "highest_NQR_line_MHz": 31.7}, "As2": {"Vzz_1e21_V_per_m2": -5.34, "asymmetry": 0.28, "Vzz_axis": "along c (towards a neighbouring Rh)", "isotope": "75As", "quadrupole_coupling_size_MHz": 40.2, "highest_NQR_line_MHz": 20.4}}}, "ground_state": {"method": "r²SCAN", "program": "dft", "energy_above_hull_meV_per_atom": 46, "magnetic_order": "none"}, "notes_on_the_results": {"notes": ["By Löwdin's projections, As1's p orbital along the axis of Vzz holds 1.31 electrons, and the two across it 1.11 each on average; As2's p orbital along the axis of Vzz holds 1.22 electrons, and the two across it 1.20 each on average. These counts move charge from anions to cations, so they compare only between sites with like neighbours, and to about 0.03 electron. In our tests an imbalance of under 0.2 electron followed the gradient poorly.", "At Ca, Rh1, Rh2, Rh3 and Ge, a coarser mesh of k-points may change the gradient by up to a quarter, or by 0.04 × 10²¹ V/m² where it is small.", "Where the asymmetry is near 1, Vzz's sign and axis say little."]}, "run_times": {"this_property": ["r²SCAN single point with electric field gradients (10 atoms, 2,250 k-points): 30 s on 16 vCPUs (AMD EPYC).", "r²SCAN single point with electric field gradients (10 atoms, 1,024 k-points): 55 s on 4 vCPUs (AMD EPYC).", "r²SCAN single point (10 atoms, 486 k-points): 43 s on 4 vCPUs (AMD EPYC).", "Together these used 15 vCPU-minutes."]}}